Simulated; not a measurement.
{"subject": "a clean grain boundary", "material": "Ru (hcp)", "boundary": "(30-34)[1-210] symmetric tilt boundary", "method": "Plane-wave PAW DFT in our DFT code, at 0 K, without vibrations or spin–orbit coupling. The cell is a periodic bicrystal of 84 atoms, with two equivalent boundaries about 13 Å apart. r²SCAN relaxed its atoms (to 0.01 eV/Å, from a shaken start in place of the program's test for saddles) and its third vector, with the other two held at r²SCAN's bulk lattice. The boundary's energy is the bicrystal's excess over the perfect crystal, on the same k-points in the plane. The work of separation is the energy to part one boundary into two faces in the same repeat, so it has no plastic work and no larger reconstruction. The faces are as the cut leaves them, and may keep part of the boundary. r²SCAN relaxed the faces on a coarser mesh, and their energy is on the bicrystal's. The values in PBEsol and RPBE are single points on r²SCAN's structures, scaled evenly to each method's own bulk volume. The bicrystal's mesh has 88 k-points, a Gaussian smearing of 0.15 eV is extrapolated to none, and the smooth cutoff's middle is 450 eV in r²SCAN, 450 eV in PBEsol and 450 eV in RPBE. The search for lower electronic states was on for these energies.", "search": "Potentials only proposed the structures. 891 trials, many with annealing, varied the grains' slide and the boundary's number of atoms, in repeats of up to 2 coincidence cells. Most ran on the learned potential NEP89, and the learned potential PET-MAD ranked the best. The first two searches, which were independent, ended on the same energy. r²SCAN relaxed 4 candidates, and this is the lowest that ended soundly, or the simplest within 0.003 J/m² plus 0.7% of it. The cut is the weakest that the potential found among 66 flat and wavy ones, with the two weakest compared in r²SCAN.", "lab_check": "This sort missed its lab check, of clean boundaries in metals. The median of three of our higher-energy boundaries stood for a polycrystal. The energies were measured hot, and ours are at 0 K. Works of separation are unchecked.", "our_tests": "These are of samples from all our crystals. Of 62 boundaries searched again, about three times as long and from other seeds, 4 fell by 3 to 5% in energy and no other by over 1%. In 30, grains 1.7 times as thick changed the energy by 1.3% on average (at most 6.5%), and the excess volume by 0.03 Å (10% of its mean). Relaxing 13 again, with no symmetry and the program's own tolerances and test for saddles, left 12 within 0.5%, while one grain of the other transformed. On six, VASP's r²SCAN was within 3% of our DFT code's in the work of separation, and in the energy within 4%, or 0.003 J/m² for a twin of 0.02.", "geometry": {"relation": "The upper grain is the lower one turned by 180° about the boundary's normal.", "disorientation_deg": 72, "lower_grain's_directions": {"x": "[1-210]", "y": "[20-2-3]"}, "r²SCAN_lattice_constants_A": [2.704, 2.704, 4.262], "in_series": ["symmetric tilt about [1-210], at 108° (the tilt angle, which is 0° on (0001))", "twins by 180° about the boundary's normal"]}, "boundary_energy_J_m2": {"r²SCAN": 1.779, "PBEsol": 1.9, "RPBE": 1.63}, "work_of_separation_J_m2": {"r²SCAN": 4.83, "PBEsol": 5.14, "RPBE": 4.01}, "agreement": "The methods agree on the sign of the boundary's energy, and span 15% of r²SCAN's value. The methods agree on the sign of the work of separation, and span 23% of r²SCAN's value.", "r²SCAN_form": {"about": "A bond joins atoms within 3.24 Å. An atom is disturbed if its nearest shells, of twelve or more atoms, lie, as a root mean square, over a tenth of the shortest bond from their places in either grain. A hole's radius is the distance from its middle to the nearest nucleus. Counts are for one boundary.", "excess_volume_A3_per_A2": 0.25, "repeat_in_coincidence_cells": 1, "repeat's_area_A2": 42.9, "the_boundary's_plane_is": "a mirror", "disturbed_atoms_per_nm2": 23.3, "net_bonds_missing_per_nm2": 14.0, "bonds_cut_in_separation_per_nm2": 42.0, "shortest_distances_A": {"bicrystal": {"Ru–Ru": 2.28}, "bulk": {"Ru–Ru": 2.64}}, "roomiest_hole's_radius_A": {"bicrystal": 2.23, "bulk": 1.89}}, "r²SCAN_sites": {"about": "The 11 most disturbed of the boundary's unlike sites, and then the bulk's.", "columns": ["element", "height_over_the_boundary_A", "in_each_repeat", "bonds", "shortest_bond_A", "mean_bond_A", "voronoi_volume_A3", "bader_charge_e"], "rows": [["Ru", 1.14, 2, 9, 2.28, 2.62, 14.8, 0.0], ["Ru", 1.2, 2, 10, 2.39, 2.64, 14.2, 0.01], ["Ru", 0.0, 1, 11, 2.59, 2.63, 13.6, -0.03], ["Ru", 0.0, 1, 11, 2.51, 2.61, 13.0, 0.0], ["Ru", 0.0, 1, 13, 2.63, 2.79, 14.7, 0.01], ["Ru", 0.0, 1, 13, 2.64, 2.79, 14.9, -0.02], ["Ru", 1.75, 2, 11, 2.63, 2.67, 14.3, -0.01], ["Ru", 2.34, 2, 12, 2.51, 2.71, 13.9, 0.01], ["Ru", 2.02, 2, 12, 2.61, 2.75, 14.6, 0.0], ["Ru", 2.87, 2, 12, 2.57, 2.69, 13.7, 0.0], ["Ru", 4.16, 2, 12, 2.59, 2.69, 13.8, 0.0], ["Ru", "bulk", null, 12, 2.64, 2.67, 13.5, 0.0]]}, "r²SCAN_other_forms": [{"repeat_in_coincidence_cells": 1, "boundary_energy_J_m2": 1.818, "excess_volume_A3_per_A2": 0.24}, {"repeat_in_coincidence_cells": 1, "boundary_energy_J_m2": 1.897, "excess_volume_A3_per_A2": 0.2}], "r²SCAN_structure": {"about": "The relaxed bicrystal, in Cartesian Å. One boundary lies at z = 13.47, and the other at about 0.", "cell": [[2.704, 0.0, 0.0], [0.0, 15.851, 0.0], [0.0, 0.0, 26.947]], "atoms": ["Ru 1.35 9.90 0.00", "Ru 1.35 7.26 0.00", "Ru 0.00 12.16 0.00", "Ru 0.00 14.75 0.00", "Ru 0.00 2.48 1.14", "Ru 0.00 5.14 1.20", "Ru 1.35 0.32 1.75", "Ru 1.35 13.47 1.82", "Ru 0.00 8.65 2.02", "Ru 0.00 11.24 2.34", "Ru 1.35 6.53 2.87", "Ru 1.35 3.84 3.00", "Ru 0.00 14.88 3.64", "Ru 0.00 1.66 3.67", "Ru 1.35 9.99 4.16", "Ru 1.35 12.65 4.23", "Ru 0.00 7.86 4.80", "Ru 0.00 5.26 4.84", "Ru 1.35 0.42 5.50", "Ru 1.35 3.09 5.51", "Ru 0.00 11.36 6.09", "Ru 0.00 14.05 6.10", "Ru 1.35 6.64 6.74", "Ru 1.35 9.21 6.74", "Ru 0.00 1.81 7.37", "Ru 0.00 4.49 7.38", "Ru 1.35 12.76 7.96", "Ru 1.35 15.44 7.97", "Ru 0.00 10.59 8.63", "Ru 0.00 7.99 8.67", "Ru 1.35 3.20 9.25", "Ru 1.35 5.86 9.31", "Ru 0.00 14.19 9.80", "Ru 0.00 0.97 9.84", "Ru 1.35 12.01 10.48", "Ru 1.35 9.32 10.60", "Ru 0.00 4.61 11.14", "Ru 0.00 7.20 11.46", "Ru 1.35 2.38 11.65", "Ru 1.35 15.53 11.72", "Ru 0.00 10.71 12.28", "Ru 0.00 13.37 12.33", "Ru 1.35 5.95 13.47", "Ru 1.35 8.59 13.47", "Ru 0.00 3.69 13.47", "Ru 0.00 1.10 13.47", "Ru 0.00 13.37 14.61", "Ru 0.00 10.71 14.67", "Ru 1.35 15.53 15.23", "Ru 1.35 2.38 15.30", "Ru 0.00 7.20 15.49", "Ru 0.00 4.61 15.81", "Ru 1.35 9.32 16.35", "Ru 1.35 12.01 16.47", "Ru 0.00 0.97 17.11", "Ru 0.00 14.19 17.15", "Ru 1.35 5.86 17.63", "Ru 1.35 3.20 17.70", "Ru 0.00 7.99 18.28", "Ru 0.00 10.59 18.32", "Ru 1.35 15.44 18.97", "Ru 1.35 12.76 18.99", "Ru 0.00 4.49 19.56", "Ru 0.00 1.81 19.58", "Ru 1.35 9.21 20.21", "Ru 1.35 6.64 20.21", "Ru 0.00 14.05 20.84", "Ru 0.00 11.36 20.86", "Ru 1.35 3.09 21.43", "Ru 1.35 0.42 21.45", "Ru 0.00 5.26 22.10", "Ru 0.00 7.86 22.14", "Ru 1.35 12.65 22.72", "Ru 1.35 9.99 22.79", "Ru 0.00 1.66 23.27", "Ru 0.00 14.88 23.31", "Ru 1.35 3.84 23.95", "Ru 1.35 6.53 24.07", "Ru 0.00 11.24 24.61", "Ru 0.00 8.65 24.93", "Ru 1.35 13.47 25.12", "Ru 1.35 0.32 25.19", "Ru 0.00 5.14 25.75", "Ru 0.00 2.48 25.81"]}, "notes_on_the_results": {"doubts": ["In r²SCAN the cleaved cell is spin-polarised."]}, "run_times": ["search for the boundary's low forms, on the learned potential NEP89 (in LAMMPS) and the learned potential PET-MAD, 2 runs: 465 to 564 s each on 16 vCPUs (AMD EPYC).", "r²SCAN relaxation of the bulk, in our DFT code (2 atoms): 21 s on 16 vCPUs (AMD EPYC).", "r²SCAN relaxation of one form of the boundary, with single points of it and of the perfect crystal, in our DFT code, 4 runs (82 to 84 atoms): 435 to 523 s each on 16 vCPUs (AMD EPYC).", "r²SCAN single points of the bicrystal and the perfect crystal, in our DFT code, 3 runs (42 to 84 atoms): 1,498 to 3,557 s each on 16 vCPUs (AMD EPYC).", "search for the weakest cut, on the learned potential PET-MAD (84 atoms): 130 s on 16 vCPUs (AMD EPYC).", "r²SCAN relaxation and single point of the cleaved cell, in our DFT code, 2 runs (84 atoms): 2,676 to 2,691 s each on 16 vCPUs (AMD EPYC).", "PBEsol relaxation of the bulk, in our DFT code (2 atoms): 17 s on 16 vCPUs (AMD EPYC).", "PBEsol single points of the bicrystal and the perfect crystal, in our DFT code (42 atoms): 856 s on 16 vCPUs (AMD EPYC).", "PBEsol single point of the cleaved cell, in our DFT code (84 atoms): 544 s on 16 vCPUs (AMD EPYC).", "RPBE relaxation of the bulk, in our DFT code (2 atoms): 17 s on 16 vCPUs (AMD EPYC).", "RPBE single points of the bicrystal and the perfect crystal, in our DFT code (42 atoms): 914 s on 16 vCPUs (AMD EPYC).", "RPBE single point of the cleaved cell, in our DFT code (84 atoms): 887 s on 16 vCPUs (AMD EPYC)."]}